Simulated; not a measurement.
{"kind": "the pinning of a ferroelectric domain wall by a point defect", "material": "AlN", "phase": "wurtzite (P6₃mc), whose non-polar parent has flat hexagonal layers. That phase is assumed, and needn't be the stable one, nor switch in practice", "condition": "on its own relaxed lattice", "wall": "180° wall on (11-20), the armchair inversion boundary", "defect": "Cr in place of Al, neutral", "site": "at (0.333, 0.667, 0) of the non-polar parent's cell", "method": "Plane-wave PAW DFT at 0 K, with no applied field and no zero-point energy, in our DFT code, whose builds are named with the runs below. The main method is r²SCAN+rVV10, on whose forces the structures were relaxed. The periodic cell has 240 sites and two walls, and is 23 Å long. Its vectors are held at the clean cell's, midway through a step. The defect repeats every 9.9 Å along the wall, one to 107 Å², and every energy is for that area. One wall was put at 6 places, 1.6 Å apart. At each, the defect began on its own site, wherever the switching had carried that, and its diffusion wasn't searched. Deep in a domain the defect lies 7.0 Å or more from either wall. Each time DFT relaxed it, the learned potential PET-MAD then relaxed 11 shaken copies, and DFT tried the lowest other forms that it found, and those from the wall's other places, if any. A wall's stated distance leaves out any slide or lean of under a fifth of a step. At its lowest place, the host's moves and any empty site count from a clean cell whose wall lies only about there, which can shift them by 0.1 Å or more. A climbing elastic band joins each place to the next. It began on the clean wall's path, and on another too where PET-MAD found a lower one from other orders of the moving rows. The wall was held flat, so that all the rows of atoms in one plane reverse together, and PET-MAD proposed the band's steps. A wall that moves row by row meets lower barriers. The values in r²SCAN, PBEsol, LDA and HSE06 are single points on the main method's structures, stretched to each one's own lattice, which tend to agree better than separate relaxations would. Our DFT code's energies are on a shifted 2×2×1 k-mesh, at a cutoff of 540 eV (510 in HSE06). Its search for lower electronic states was on for each of those points, and the defect's were spin-polarised.", "numerical_checks": "For 55 cases in AlN, GaN and ZnO, a cell of 1.5 or 2 times the area, with longer columns, changed 54 bindings by 0.012 eV on average (7% of their mean size, and 0.15 eV at most, though some under 0.04 eV rose by half or more), and one by 0.22 eV, or 46% (GaN's N vacancy with a charge of +3, which took another form in the wider cell). But the barrier through the defect, less the clean wall's, fell in 46 of the 47 that have one, on average by about 100% of its mean size, and in nine enough to change its sign. For three defects in PbTiO₃, at 2.25 times the area, those two changes were 27% and 87%. For six at HfO₂'s Pbca wall, at twice the area, they were 7% and 104%, and for a charged vacancy the second changed sign. At another of HfO₂'s (010) walls three bindings fell by 8 to 38%, most for a charged vacancy that had held the wall partway through a step. So barriers, and such bindings, hold only for the cell that is named. Other walls of fluorites, and the niobates, hadn't been compared so. In 16 cases VASP's bindings on the same structures differed by 4% on average. Three times as many shaken copies changed none of 15 defects in AlN, HfO₂ and PbTiO₃ by over 1 meV, but shakes can miss a lower form altogether. Only fluorites can have had such starts, and the method says if they did. ", "series": ["The 180° wall on (11-20), the armchair inversion boundary, in AlN, on its own relaxed lattice, with a defect at (0.333, 0.667, 0) of the non-polar parent's cell, in a supercell of 240 sites, changing the defect"], "lab_check": "No measured barrier or binding energy was found, nor any directly measured wall energy, so those are unchecked. The main method met five of six marks on walls' structure and gap, which were set beforehand. At GaN's (10-10) wall one domain's Ga layers lie 7.5 pm along c from the other's N layers, against a measured 8 ± 1 (7% less), and the wall expands by 4.7 pm, against 0 ± 4, which is the miss (1.7% of the planes' spacing; Labat et al., doi:10.1021/acsnano.5b03857). That plane is lower than (11-20), as is seen. The gap there is unchanged within 0.4%, where luminescence suggests a fall of 0.55% (arXiv:1607.04036). That met its mark only barely, so small changes of a gap shouldn't be trusted. In GaN with 31% Sc, the steps between facing columns are 2% larger for the metals, and 15% smaller for N, than those imaged in a film that its authors modelled at that share (arXiv:2312.08645).", "doubts": ["Some of these results are doubtful; see the notes after them."], "frame": "The wall lies in the xy plane, with the domain A above it and B below, and a step moves it upwards, so that B grows. From the non-polar parent, A's cations are shifted against its anions towards +x, and B's towards −x, and at a 90° wall both towards +z as well. A row is a line of atoms along x.", "meanings": "The binding energy is how far the lowest of the wall's places lies below the defect deep in the domain that it prefers. It's about zero or negative for a defect that repels the wall. The highest climb is the largest rise from any place to a later one as the wall passes, where steps beyond those calculated are taken to have the clean barrier.", "binding_energy_eV": {"r²SCAN+rVV10": 0.207, "r²SCAN": 0.205, "PBEsol": 0.226, "LDA": 0.236, "HSE06": 0.217}, "energy_deep_in_B_less_that_deep_in_A_eV": {"r²SCAN+rVV10": 0.002, "r²SCAN": 0.002, "PBEsol": 0.001, "LDA": -0.001, "HSE06": 0.002}, "clean_wall's_barrier_eV": {"r²SCAN+rVV10": 2.042, "r²SCAN": 2.048, "PBEsol": 1.873, "LDA": 1.946, "HSE06": 2.017}, "barrier_of_the_step_through_the_defect_upwards_and_downwards_eV": {"r²SCAN+rVV10": [1.845, 1.845], "r²SCAN": [1.857, 1.857], "PBEsol": [1.716, 1.716], "LDA": [1.785, 1.784], "HSE06": [1.841, 1.841]}, "highest_climb_to_pass_the_defect_upwards_and_downwards_eV": {"r²SCAN+rVV10": [2.271, 2.302], "r²SCAN": [2.272, 2.306], "PBEsol": [2.113, 2.126], "LDA": [2.197, 2.209], "HSE06": [2.25, 2.278]}, "agreement": "The methods agree on the sign of the defect's binding energy to the wall, and span 13% of the largest value. The methods agree on the sign of the barrier of the step through the defect, as the mean of its two directions, less the clean wall's, and span 20% of the largest value. The methods agree on the sign of the highest climb to pass the defect, in the harder direction, less the clean wall's barrier, and span 4% of the largest value.", "as_the_wall_passes": {"states": ["defect deep in A", "wall 3.9 Å below the defect", "top of band 1", "wall 2.3 Å below the defect", "top of band 2", "wall 0.8 Å below the defect", "top of band 3", "wall 0.8 Å above the defect", "top of band 4", "wall 2.3 Å above the defect", "top of band 5", "wall 3.9 Å above the defect", "defect deep in B"], "energies_eV": {"r²SCAN+rVV10": [0.0, -0.012, 2.066, 0.009, 2.095, -0.207, 1.638, -0.207, 1.953, 0.009, 2.063, -0.012, 0.002], "r²SCAN": [0.0, -0.012, 2.072, 0.009, 2.101, -0.205, 1.652, -0.205, 1.962, 0.009, 2.068, -0.013, 0.002], "PBEsol": [0.0, -0.008, 1.888, -0.003, 1.901, -0.226, 1.49, -0.226, 1.753, -0.004, 1.887, -0.008, 0.001], "LDA": [0.0, -0.008, 1.962, -0.004, 1.972, -0.236, 1.548, -0.236, 1.815, -0.004, 1.961, -0.008, -0.001], "HSE06": [0.0, -0.012, 2.036, 0.005, 2.061, -0.217, 1.623, -0.217, 1.923, 0.005, 2.032, -0.012, 0.002]}}, "in_r²SCAN+rVV10": {"clean_wall_energy_mJ_per_m2": 299, "single_domain": {"lattice_Å": {"a": 3.104, "c": 4.973}, "change_of_polarisation_as_the_wall_passes_by_Berry_phases_µC_per_cm2": 269.7}, "deep_in_A": {"Cr in place of Al": {"distances_to_the_nearest_counter_ions_Å": [1.95, 1.96, 1.97, 1.98, 2.96], "Bader_charge": 1.59, "moment_µB": 2.6}, "furthest_move_of_a_host_atom": "N, by 0.12 Å"}, "deep_in_B": {"Cr in place of Al": {"distances_to_the_nearest_counter_ions_Å": [1.95, 1.96, 1.97, 1.98, 2.96], "Bader_charge": 1.59, "moment_µB": 2.6}, "furthest_move_of_a_host_atom": "N, by 0.13 Å"}, "at_the_lowest_of_the_wall's_places": {"Cr in place of Al": {"distances_to_the_nearest_counter_ions_Å": [1.94, 1.96, 1.96, 1.99, 2.89], "Bader_charge": 1.59, "moment_µB": 2.61}, "furthest_move_of_a_host_atom": "N, by 0.15 Å"}}, "from_the_last_filled_level_to_the_first_empty_one_on_the_k-mesh_deep_in_A_deep_in_B_and_at_the_lowest_place_eV": {"r²SCAN+rVV10": [1.0, 1.0, 1.25], "HSE06": [2.54, 2.54, 2.84], "with_the_walls_and_no_defect": {"r²SCAN+rVV10": 5.43, "HSE06": 6.19}}, "structure_in_r²SCAN+rVV10": {"about": "The atoms within 3.9 Å of the defect at the lowest of the wall's places, in Å from it.", "atoms": ["Cr 0.000 0.000 0.000", "N 0.477 1.876 -0.085", "N -0.056 -0.958 1.704", "N 0.494 -0.896 -1.672", "N -1.993 0.009 -0.020", "Al -1.936 -0.918 1.617", "N 2.893 0.022 -0.043", "Al 2.380 1.815 -0.067", "Al 2.371 -0.882 -1.608", "Al -0.123 -2.670 -1.588", "Al -2.568 1.783 -0.054", "Al -2.587 -0.876 -1.571", "Al -0.122 0.034 -3.159", "Al -0.127 2.723 -1.607", "Al 0.559 -2.688 1.612", "Al 0.571 0.009 3.153", "Al 0.563 2.731 1.588", "Al 3.034 -0.907 1.599", "N -0.020 1.798 3.114", "N 0.460 -3.570 -0.050", "N 0.476 1.822 -3.152", "N -2.013 -2.668 -1.581", "N -2.019 0.023 -3.135", "N -2.016 2.711 -1.588"]}, "notes_on_the_results": {"doubts": ["In LDA the filled and empty levels of one structure lie only 0.08 eV apart, so its charges may not be where they are named."]}, "run_times": ["r²SCAN+rVV10 relaxation of the unit cell in our DFT code, with starts or steps proposed by the learned potential PET-MAD, and its Berry phases (4 atoms): 26 s on 8 vCPUs (AMD EPYC).", "r²SCAN+rVV10 relaxations and elastic bands of a clean wall in our DFT code, with starts or steps proposed by the learned potential PET-MAD (60 atoms): 322 s on 8 vCPUs (AMD EPYC).", "r²SCAN+rVV10 single points in our DFT code, with a search for lower electronic states (60 atoms): 61 s on 8 vCPUs (AMD EPYC).", "r²SCAN+rVV10 relaxations and elastic bands of the clean wall in the defect's cell, in our DFT code, with starts or steps proposed by the learned potential PET-MAD (240 atoms): 2,766 s on 32 vCPUs (AMD EPYC).", "r²SCAN+rVV10 relaxations of the defect with the wall at one place, in our DFT code, with starts or steps proposed by the learned potential PET-MAD, 8 runs (240 atoms): 208 to 981 s each on 16 vCPUs (AMD EPYC, Intel Xeon).", "r²SCAN+rVV10 relaxations in our DFT code, where the defect's forms at the wall's places differed, from each other's: 8 s on 16 vCPUs (AMD EPYC).", "r²SCAN+rVV10 elastic bands of one step of the wall, in our DFT code, with starts or steps proposed by the learned potential PET-MAD, 5 runs (240 atoms): 1,666 to 5,455 s each on 16 vCPUs (AMD EPYC 9R45, Intel Xeon, Intel Xeon 6975P-C).", "r²SCAN+rVV10 single points in our DFT code, with a search for lower electronic states, 2 runs (240 atoms): 385 to 10,882 s each on 16 vCPUs (AMD EPYC, Intel Xeon).", "r²SCAN relaxation of the unit cell in our DFT code, with starts or steps proposed by the learned potential PET-MAD, and its Berry phases (4 atoms): 22 s on 8 vCPUs (AMD EPYC).", "r²SCAN single points in our DFT code, with a search for lower electronic states, 2 runs (240 atoms): 235 to 34,080 s each on 16 vCPUs (AMD EPYC, Intel Xeon).", "PBEsol relaxation of the unit cell in our DFT code, with starts or steps proposed by the learned potential PET-MAD, and its Berry phases (4 atoms): 20 s on 8 vCPUs (AMD EPYC).", "PBEsol single points in our DFT code, with a search for lower electronic states, 2 runs (240 atoms): 167 to 3,919 s each on 16 vCPUs (AMD EPYC, Intel Xeon).", "LDA relaxation of the unit cell in our DFT code, with starts or steps proposed by the learned potential PET-MAD, and its Berry phases (4 atoms): 17 s on 8 vCPUs (AMD EPYC).", "LDA single points in our DFT code, with a search for lower electronic states, 2 runs (240 atoms): 299 to 5,563 s each on 16 vCPUs (AMD EPYC, Intel Xeon).", "HSE06 relaxation of the unit cell in our DFT code, with starts or steps proposed by the learned potential PET-MAD (4 atoms): 19 s on 8 vCPUs (AMD EPYC).", "HSE06 single points in our DFT code, with a search for lower electronic states (240 atoms): 4,262 s on 32 vCPUs (AMD EPYC 9755).", "HSE06 single points in our DFT code, with a search for lower electronic states (240 atoms): 867 s on one H100."]}